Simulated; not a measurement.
{"formula": "PtO2", "space_group": "Pa-3", "property": "phonon spectrum", "method": {"name": "harmonic phonons by finite displacements in r²SCAN", "program": "Our DFT code for the forces and phonopy 4.13 for the interpolation, with our own scripts for the force constants and sums", "known_error": "In our tests of r²SCAN, 11 of 136 crystals with a measured structure had an imaginary mode, and in 7 crystals whose lowest mode was at 20i to 73i cm⁻¹, VASP's lay within 9 cm⁻¹ of it."}, "notes": ["The force constants are from frozen waves at 4 distinct wavevectors, on a superlattice that is at least 9 Å across.", "The electrons are smeared by 0.15 eV, which weakens any anomaly that comes from the Fermi surface.", "The zone's boundary is listed only where a wave doubles the cell.", "In a metal an imaginary mode can depend on the functional: in our test on a compound without moments, one of about 70i cm⁻¹ in r²SCAN was a real 75 in PBEsol.", "The k-points can move a metal's low modes far: in our tests a denser mesh raised one by half in one metal, and made a large imaginary one real in another.", "The dispersion's lines are in the reciprocal axes of the conventional cell, and run from Γ up to the wave that doubles the primitive cell. A point with * is interpolated, which is least sure for the lowest branches, and can make a real mode imaginary. On a superlattice under 10 Å across, a low mode with * can be off by half or more, as one was in our test of HfVGe.", "A negative frequency is an imaginary one.", "The values leave out spin–orbit coupling.", "The remaining notes are on the crystal's structure and ground state.", "A real form can lie above another if it is made at high pressure or temperature. DFT can also misrank two forms, as r²SCAN puts rutile above anatase, and hcp Co above bcc."], "caution": "Some of these results are doubtful; see the notes after them.", "values": {"has_imaginary_modes": true, "most_imaginary_frequency_cm-1": -97, "most_imaginary_at": "R", "highest_frequency_cm-1": 718, "optical_frequencies_at_gamma_cm-1": [102, 102, 102, 192, 192, 193, 193, 193, 214, 239, 240, 256, 256, 256, 291, 291, 291, 628, 628, 641, 641, 641, 672, 672, 672, 673, 673, 673, 701, 701, 703, 703, 703], "frequencies_at_zone_boundary_cm-1": {"R": [-97, -97, -97, -97, 147, 147, 147, 147, 149, 149, 149, 149, 240, 240, 240, 240, 333, 333, 333, 333, 642, 642, 642, 642, 663, 663, 663, 663, 675, 675, 675, 675, 706, 706, 706, 706], "M": [81, 81, 81, 81, 145, 145, 145, 145, 183, 183, 183, 183, 223, 223, 223, 223, 322, 322, 322, 322, 620, 620, 620, 620, 641, 641, 641, 641, 686, 686, 686, 686, 708, 708, 708, 708], "X": [91, 91, 128, 128, 137, 137, 155, 155, 184, 184, 189, 189, 230, 230, 232, 232, 288, 288, 320, 320, 606, 606, 628, 628, 638, 638, 649, 649, 683, 683, 689, 689, 707, 707, 708, 708]}, "dispersion_cm-1": {"(ζ, 0, 0)": {"ζ = 0": [0, 0, 0, 102, 102, 102, 192, 192, 193, 193, 193, 214, 239, 240, 256, 256, 256, 291, 291, 291, 628, 628, 641, 641, 641, 672, 672, 672, 673, 673, 673, 701, 701, 703, 703, 703], "ζ = 1/4*": [62, 64, 91, 103, 107, 118, 177, 180, 188, 195, 203, 204, 215, 239, 247, 247, 262, 294, 307, 310, 614, 623, 628, 633, 637, 654, 659, 662, 679, 682, 684, 696, 700, 703, 708, 710], "ζ = 1/2": [91, 91, 128, 128, 137, 137, 155, 155, 184, 184, 189, 189, 230, 230, 232, 232, 288, 288, 320, 320, 606, 606, 628, 628, 638, 638, 649, 649, 683, 683, 689, 689, 707, 707, 708, 708]}, "(ζ, ζ, 0)": {"ζ = 0": [0, 0, 0, 102, 102, 102, 192, 192, 193, 193, 193, 214, 239, 240, 256, 256, 256, 291, 291, 291, 628, 628, 641, 641, 641, 672, 672, 672, 673, 673, 673, 701, 701, 703, 703, 703], "ζ = 1/4*": [80, 82, 90, 100, 115, 143, 169, 170, 174, 187, 192, 198, 215, 234, 240, 240, 281, 308, 309, 319, 603, 619, 626, 635, 637, 645, 660, 668, 673, 677, 684, 691, 698, 703, 707, 718], "ζ = 1/2": [81, 81, 81, 81, 145, 145, 145, 145, 183, 183, 183, 183, 223, 223, 223, 223, 322, 322, 322, 322, 620, 620, 620, 620, 641, 641, 641, 641, 686, 686, 686, 686, 708, 708, 708, 708]}, "(ζ, ζ, ζ)": {"ζ = 0": [0, 0, 0, 102, 102, 102, 192, 192, 193, 193, 193, 214, 239, 240, 256, 256, 256, 291, 291, 291, 628, 628, 641, 641, 641, 672, 672, 672, 673, 673, 673, 701, 701, 703, 703, 703], "ζ = 1/4*": [72, 72, 78, 106, 106, 135, 168, 176, 176, 176, 185, 185, 194, 234, 234, 250, 297, 317, 317, 323, 613, 613, 628, 639, 639, 644, 654, 654, 682, 682, 686, 691, 691, 703, 714, 714], "ζ = 1/2": [-97, -97, -97, -97, 147, 147, 147, 147, 149, 149, 149, 149, 240, 240, 240, 240, 333, 333, 333, 333, 642, 642, 642, 642, 663, 663, 663, 663, 675, 675, 675, 675, 706, 706, 706, 706]}}, "density_of_states": {"bin_width_cm-1": 40, "percent_of_modes": [1, 4, 7, 8, 12, 10, 3, 6, 4, 0, 0, 0, 0, 0, 0, 13, 13, 19], "percent_imaginary": 1.1}, "mean_frequency_cm-1": null, "zero_point_energy_meV_per_atom": null, "vibrational_entropy_J_per_K_mol_atoms": null, "isochoric_heat_capacity_J_per_K_mol_atoms": null}, "measured": ["Measured on PtO2 (α, P-3m1): highest zone-centre phonon 560 cm⁻¹ (Eg, highest of Raman-active modes only, Raman scattering)."], "structure": {"cell": {"a": 4.919}, "sites": [["Pt", "4a", 0, 0, 0], ["O", "8c", 0.3443, 0.3443, 0.3443]], "relaxed_in": "r²SCAN", "starting_structure": "a calculated one from the Materials Project"}, "ground_state": {"method": "r²SCAN", "program": "our DFT code", "energy_above_hull_meV_per_atom": 54, "magnetic_order": "none"}, "notes_on_the_results": {"notes": ["The imaginary modes weren't calculated again with more k-points, although too few can make one where the bands are steep.", "There are imaginary modes at 1 of the 4 wavevectors that were calculated. The lowest calculated mode is 97i cm⁻¹ at R. It has 100% of its kinetic energy on O. O moves furthest. So the crystal, as calculated, would distort at 0 K, unless zero-point motion prevents it. Heat can make such a structure stable, which harmonic phonons can't show.", "The sums over the modes don't count as values, since they need every mode to be real. With every imaginary mode, which is 1.1% of all, taken as a real one of the same size, the sums over the zone give a mean frequency of 401 cm⁻¹, a zero-point energy of 74.6 meV per atom, and at 298 K an entropy of 19.2 and a heat capacity of 17.8 J/(K·mol of atoms). The lowest gap in the spectrum runs from 333 to 598 cm⁻¹.", "It's calculated as a metal, without LO–TO splitting, so if the real crystal has a gap, the top of each band of modes may be too low.", "The remaining notes are on the crystal's structure and ground state.", "The crystal lies 54 meV per atom above another structure of this formula, a measured one (COD 1530633) in space group Pnnm.", "In r²SCAN, a gap as narrow as this crystal's is often half the real one, or less.", "Spin–orbit coupling takes the ground state's density of states at the Fermi level from 0.00 to 0.08 per eV per atom."]}, "run_times": {"this_property": ["Our DFT code, r²SCAN single point (12 atoms, 864 k-points): 15 s on 4 vCPUs (AMD EPYC).", "Our DFT code, r²SCAN single point, 16 runs: from 22 s (12 atoms, 864 k-points) to 65 s (24 atoms, 432 k-points) on 16 vCPUs (AMD EPYC), summing to 13 min.", "phonopy, phonon spectrum and thermal properties from given force constants (12 atoms): 2 s on 4 vCPUs (AMD EPYC).", "phonopy, phonon density of states from given force constants (12 atoms): 1 s on 4 vCPUs (AMD EPYC).", "phonopy, phonon dispersion from given force constants (12 atoms): 1 s on 4 vCPUs (AMD EPYC).", "Together these used 3.4 vCPU-hours."]}}